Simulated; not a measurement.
{"formula": "HgSb4S8", "space_group": "C2/c", "property": "refractive index and optical absorption", "method": {"name": "r²SCAN+rVV10 by independent particles, moved to HSE06's gap, without excitons, local fields, phonons or spin–orbit coupling", "program": "dft", "known_error": "In our tests on 54 crystals with direct gaps over 1.2 eV, it missed the refractive index measured below the gap by 3% on average, while Abbe numbers were about a quarter too high, and absorption near the edge was often only half the measured."}, "notes": ["Local fields would lower the index and the absorption most for light polarised perpendicular to its layers. In our tests on four layered semiconductors, that index less the one within the layers was 0.2 to 0.6 too high, so a large birefringence may be half the real one, and a small one many times too small or of the wrong sign. If p, d or f levels of Hg and Sb form a band edge, spin–orbit coupling mixes them, which can brighten a weak or forbidden transition, though not one that parity forbids.", "The onsets share the error of HSE06's gap. In our tests on 150 semiconductors to which it gave 1 to 4 eV, HSE06 missed the measured gap by 0.3 eV on average, and was up to about 1 eV too narrow in ionic ones.", "Coordinates of k are in the reciprocal axes of the conventional cell.", "The remaining notes are on the crystal's structure and ground state.", "The gap in r²SCAN+rVV10 is typically 20 to 30% too narrow, by our tests."], "caution": "Some of these results are doubtful; see the notes after them.", "structure": {"cell": {"a": 21.714, "b": 3.926, "c": 30.305, "beta": 104.1}, "sites": [["Hg", "4a", 0, 0, 0], ["Hg", "4e", 0, 0.5022, 0.25], ["Sb", "8f", 0.0745, 0.0202, 0.8693], ["Sb", "8f", 0.0746, 0.4828, 0.1193], ["Sb", "8f", 0.2142, 0.4727, 0.0423], ["Sb", "8f", 0.2142, 0.0449, 0.7921], ["S", "8f", 0.0387, 0.0023, 0.672], ["S", "8f", 0.0387, 0.4982, 0.4221], ["S", "8f", 0.0924, -0.0022, 0.5596], ["S", "8f", 0.0923, 0.4999, 0.3096], ["S", "8f", 0.1822, 0.4846, 0.2286], ["S", "8f", 0.1823, 0.0059, 0.9787], ["S", "8f", 0.2225, 0.0103, 0.6486], ["S", "8f", 0.2224, 0.4933, 0.8986]], "relaxed_in": "r²SCAN+rVV10", "starting_structure": "a measured one from the Crystallography Open Database"}, "values": {"refractive_index_at_long_wavelengths": 3.21, "electronic_permittivity": 10.3, "refractive_index_at_589_nm": 3.88, "refractive_index_at_589_nm_by_polarisation": {"nearly perpendicular to the bc plane": 3.49, "at 7° from c": 3.94, "along b": 4.18}, "birefringence_at_long_wavelengths": 0.387, "birefringence_at_589_nm": 0.69, "abbe_number": null, "onset_of_direct_absorption_at_1_per_μm_eV": 2.09, "onset_above_band_gap_eV": 0.35, "onset_of_direct_absorption_at_10_per_μm_eV": 2.55, "direct_absorption_at_589_nm_per_μm": 1.5, "efficiency_of_an_ideal_solar_cell_0.5_μm_thick_by_direct_absorption_percent": 16.9}, "measured": ["Measured: electronic permittivity 7 (livingstonite, 295 K)."], "ground_state": {"method": "r²SCAN+rVV10", "program": "dft", "energy_above_hull_meV_per_atom": 0, "magnetic_order": "none"}, "notes_on_the_results": {"notes": ["Every transition is moved up by 0.44 eV, which makes the least direct gap 1.85 eV, as in HSE06. The band gap in HSE06 is 1.73 eV, and without phonons nothing is absorbed between the two.", "The transition across r²SCAN+rVV10's least direct gap, at a point near k = (0.15, 0, −0.15), is forbidden or nearly so: its Kane energy 2|p|²/m is under 0.01 eV. The first transition at that point whose mean Kane energy is 1 eV or more lies 0.27 eV higher.", "The polarisations' onsets lie close together: their spread, from where one reaches 1 per μm to where all do, is 0.06 eV.", "Up to 9 eV, the mean ε₂, smoothed by 0.1 eV, has a peak of 17 at 3.8 eV.", "Light of 589 nm lies above the direct gap, so the index there is the real part of a complex one, which we haven't tested and which can change fast with the wavelength. The mean index rises by 0.6125 from 656 to 486 nm, for an Abbe number of 4.7, which doesn't count, since the crystal absorbs at or near those wavelengths.", "Sunlight (AM1.5G) offers 21.6 mA/cm² above the band gap of 1.73 eV, of which a film 500 nm thick on a mirror, with no reflection at its front, absorbs 12.9 by direct transitions. With only the radiative loss of a perfect absorber with that gap, a film's efficiency would be 16.9%."]}, "run_times": {"this_property": ["HSE06 single point with band energies (52 atoms, 12 k-points, bands at 3 k-points): 5.0 min on 32 vCPUs (AMD EPYC).", "r²SCAN+rVV10 single point with independent-particle optics, 2 runs (52 atoms, 20 k-points): 52 s (1 k-point for the optics, 76 empty bands) and 68 min (228 empty bands, k·p interpolation between the k-points) on 16 vCPUs.", "Together these used 21 vCPU-hours."]}}